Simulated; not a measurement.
{"formula": "Bi2WO6", "space_group": "Cmc2_1", "property": "spin–orbit splittings at the band edges", "method": {"name": "r²SCAN with spin–orbit coupling", "program": "dft", "known_error": "In our tests on 11 semiconductors with no atom heavier than tellurium, r²SCAN's split-off energies were typically 5% under the measured ones (in Carrier and Wei, arXiv:cond-mat/0403409), while its gaps are usually too narrow, and its spin splittings have had only one test against measurement (Sakano et al., arXiv:1205.3005)."}, "notes": ["The bands, and so the gap, were made self-consistent with spin–orbit coupling, with no atom moved.", "Coordinates of k are in the reciprocal axes of the conventional cell.", "The remaining notes are on the crystal's structure and ground state.", "With spin–orbit coupling a gap in r²SCAN is usually too narrow, so it needn't be nearer the real one than the gap without."], "caution": "The crystal's structure or ground state is in some doubt; see the notes after the results.", "values": {"r²SCAN_gap_without_the_coupling_eV": 2.77, "r²SCAN_gap_with_the_coupling_eV": 2.64, "valence_top_at": "near k = (0.5, 0.5, 0.44)", "conduction_bottom_at": "near k = (0.17, 0.17, 0)", "valence_spin_splitting_meV": 7, "conduction_spin_splitting_meV": 290}, "structure": {"cell": {"a": 16.478, "b": 5.446, "c": 5.477}, "sites": [["Bi", "8b", 0.1728, 0.2444, 0], ["W", "4a", 0, 0.2563, 0.4631], ["O", "4a", 0, 0.0557, 0.7209], ["O", "4a", 0, 0.454, 0.1211], ["O", "8b", 0.111, 0.2389, 0.3927], ["O", "8b", 0.2499, 0.4963, 0.2085]], "relaxed_in": "r²SCAN", "starting_structure": "a calculated one from the Open Quantum Materials Database"}, "ground_state": {"method": "r²SCAN", "program": "dft", "energy_above_hull_meV_per_atom": 6, "magnetic_order": "none"}, "notes_on_the_results": {"notes": ["Without the coupling, neither edge is a threefold level that lies clear of the other bands, so no split-off energy is given.", "Spins at the valence edge: the band's two branches lie 7.3 meV apart. The edge lies 0.072 Å⁻¹ from the zone-boundary point k = (0.5, 0.5, 0.5), where time reversal makes them meet, and 13 meV higher than the band there. That is more than the splitting, so the edge has been moved by something else, and no linear coefficient describes it.", "Spins at the conduction edge: the band's two branches lie 289 meV apart, with their spins along [1 0 0]. The edge is a valley away from the k-points at which time reversal makes them meet, so it has no linear coefficient. Of such points the band comes nearest to the edge at Γ, 143 meV higher, near which its branches part by 2αk, with α of 0.97 eV Å along [0 1 0] and next to nothing across it.", "The remaining notes are on the crystal's structure and ground state.", "The crystal's relaxation began in space group P2_1 with 18 atoms in the primitive cell, and ended within 0.03 Å of the higher symmetry of space group Cmc2_1.", "The crystal lies 6 meV per atom above another structure of this formula, a measured one (COD 2108252) in space group Pca2_1.", "Without spin–orbit coupling, a wide gap in r²SCAN of an oxide of Bi is typically within about 10% of the measured edge of absorption."]}, "run_times": {"this_property": ["r²SCAN+SOC single point with band energies (18 atoms, 36 k-points, with a search for the band edges over many further k-points): 98 s on 16 vCPUs (AMD EPYC)."]}}